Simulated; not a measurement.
{"formula": "C6H7ClN2O2", "space_group": "P-1", "property": "Bader charges", "method": {"name": "r²SCAN+rVV10, with Bader's analysis of the density", "program": "our DFT code", "known_error": "In our tests on over 100 crystals, our DFT code's and VASP's mean charges of an element differed by 0.01 e in the median, and by about 0.3 e at most, in perchlorates, where our DFT code's match a calculation with all the electrons."}, "notes": ["Sites are numbered by element in the order of the structure's list, and are given only where an element's atoms differ by 0.05 e or more.", "A Bader charge is not an oxidation state: in a salt it's usually smaller, and in an alloy it also counts how the atoms share the space.", "Our own script averages the atoms' charges, and gives any maximum of the density on a bond between two like atoms of a non-metal or metalloid to those atoms.", "The remaining notes are on the crystal's structure and ground state.", "In a crystal of molecules, the gap in r²SCAN+rVV10 was typically 35 to 45% narrower than by G₀W₀ in our tests."], "values": {"mean_charges_e": {"C": 0.57, "H": 0.36, "O": -1.23, "N": -1.35, "Cl": -0.75}, "charges_of_unlike_sites_e": {"C1": 0.0, "C2": 0.03, "C3": 1.13, "C4": 0.06, "C5": 1.68, "C6": 0.51, "H1": 0.49, "H2": 0.11, "H3": 0.51, "H4": 0.1, "H5": 0.51, "H6": 0.15, "H7": 0.63}, "mean_basin_volumes_Å3": {"C": 8.8, "H": 4.1, "O": 18.5, "N": 14.1, "Cl": 33.7}}, "structure": {"cell": {"a": 6.831, "b": 6.682, "c": 8.981, "alpha": 102.81, "beta": 90.67, "gamma": 112.65}, "sites": [["C", "2i", 0.0013, 0.2651, 0.3188], ["C", "2i", 0.0549, 0.73, 0.8264], ["C", "2i", 0.0848, 0.2639, 0.0595], ["C", "2i", 0.1975, 0.2535, 0.3556], ["C", "2i", 0.2593, 0.2478, 0.5116], ["C", "2i", 0.328, 0.2453, 0.2414], ["H", "2i", 0.1036, 0.735, 0.1152], ["H", "2i", 0.1045, 0.7313, 0.5924], ["H", "2i", 0.1397, 0.2615, 0.8328], ["H", "2i", 0.2044, 0.7229, 0.859], ["H", "2i", 0.3721, 0.2403, 0.0149], ["H", "2i", 0.4783, 0.2313, 0.2586], ["H", "2i", 0.4733, 0.2157, 0.6316], ["O", "2i", 0.1523, 0.2666, 0.6178], ["O", "2i", 0.4408, 0.2212, 0.5241], ["N", "2i", 0.0424, 0.2699, 0.9167], ["N", "2i", 0.2702, 0.2491, 0.0993], ["Cl", "2i", 0.4447, 0.7967, 0.1557]], "relaxed_in": "r²SCAN+rVV10", "starting_structure": "a measured one from the Crystallography Open Database"}, "ground_state": {"method": "r²SCAN+rVV10", "program": "our DFT code", "energy_above_hull_meV_per_atom": 160, "magnetic_order": "none"}, "run_times": {"this_property": ["Our DFT code, r²SCAN+rVV10 single point with Bader charges (36 atoms, 120 k-points): 24 s on 16 vCPUs (AMD EPYC)."]}}